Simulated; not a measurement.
{"formula": "K2BaSnTe4", "space_group": "I-42m", "property": "orbital make-up of the electronic states", "method": {"name": "r²SCAN+rVV10, with Löwdin's projections of the states", "program": "our DFT code", "known_error": "In our tests on 61 crystals, our DFT code and VASP agreed within 0.05 eV on a centre and 1 point on a share nine times in ten, but another choice of orbitals often changes a share by 10 to 60% of itself, and typically moves a centre by 0.1 eV, or by 0.3 for an early metal's d and 0.7 for a metal's p."}, "notes": ["Our DFT code projects the states on free atoms' orbitals, made orthogonal by Löwdin's method, and our own script averages over energy, so counts and shares are approximate.", "A shell's centre is the mean energy of the middle 80% of its filled states, over all its element's atoms, and its marks are the means around their 10% and 90% points. Its count includes its share of the bonds, so a formally empty shell has one too.", "Energies are from the valence-band top, and states are counted down to −17 eV. A shell may have gaps between its marks, so its centre is a mean and needn't be a level. Weight in a distant band can pull a mark far out, and the centre too.", "The shares of the highest filled and the lowest empty state are means over any states that are degenerate with them. Those within 0.3 eV can differ, since a flatter band nearby can outweigh that state.", "The rest of the states lies in shells that aren't named, such as most elements' outer s, or in no orbital, as between the atoms. Most metals' empty p shells aren't projected on, so their neighbours' counts and shares take in part of that weight.", "The empty d shell of Ba is projected on for the shares, and not for the counts.", "The d shell of Ba is wide enough to take in part of the neighbours' states, so its weight in the filled states can be too high.", "These states are calculated without spin–orbit coupling, which would split Ba 5p, Sn 5p and Te 5p.", "The remaining notes are on the crystal's structure and ground state.", "Without spin–orbit coupling, a narrow gap in r²SCAN+rVV10 of a compound of Sb, Te, Hg or Tl can be too wide as well as too narrow."], "structure": {"cell": {"a": 8.402, "c": 8.339}, "sites": [["K", "4c", 0, 0.5, 0], ["Ba", "2a", 0, 0, 0], ["Sn", "2b", 0, 0, 0.5], ["Te", "8i", 0.1925, 0.1925, 0.3082]], "relaxed_in": "r²SCAN+rVV10", "starting_structure": "a calculated one from the Materials Project"}, "values": {"filled_shells": {"K 3p": {"electrons_per_atom": 6.0, "centre_eV": -13.67, "lower_mark_eV": -13.7, "upper_mark_eV": -13.6}, "Ba 5p": {"electrons_per_atom": 6.0, "centre_eV": -13.16, "lower_mark_eV": -13.2, "upper_mark_eV": -12.8}, "Sn 5s": {"electrons_per_atom": 1.4, "centre_eV": -7.47, "lower_mark_eV": -11.0, "upper_mark_eV": -6.1}, "Sn 5p": {"electrons_per_atom": 2.3, "centre_eV": null, "lower_mark_eV": null, "upper_mark_eV": -1.8}, "Te 5s": {"electrons_per_atom": 1.8, "centre_eV": -10.11, "lower_mark_eV": -10.9, "upper_mark_eV": -7.7}, "Te 5p": {"electrons_per_atom": 4.9, "centre_eV": -1.41, "lower_mark_eV": -3.3, "upper_mark_eV": -0.4}}, "shares_within_0.3_eV_of_the_valence_band_top_percent": {"Te 5p": 95, "Ba 5d": 1, "Sn 5p": 1, "the rest": 2}, "shares_within_0.3_eV_of_the_conduction_band_bottom_percent": {"Te 5p": 52, "Sn 5s": 34, "Ba 5d": 7, "the rest": 6}, "shares_of_the_highest_filled_state_percent": {"Te 5p": 98, "the rest": 2}, "shares_of_the_lowest_empty_state_percent": {"Te 5p": 47, "Sn 5s": 37, "Ba 5d": 9, "the rest": 7}}, "ground_state": {"method": "r²SCAN+rVV10", "program": "our DFT code", "energy_above_hull_meV_per_atom": 2, "magnetic_order": "none"}, "notes_on_the_results": {"notes": ["Part of Sn 5p lies far down, among the s bands, which pull its lower mark down to −10.1 eV, and can pull its centre too, which comes out at −3.90 eV, so neither is given as a value.", "The highest energy at which K 3p holds most of the states is −13.56 eV, and the next band begins 0.30 eV above that. The highest energy at which Ba 5p holds most of the states is −13.11 eV, and the next band begins 1.85 eV above that."]}, "run_times": {"this_property": ["Our DFT code, r²SCAN+rVV10 single point with density of states, 2 runs (8 atoms, 5×5×5 k-mesh, 10×10×10 k-mesh for the density of states): 18 to 46 s each on 16 vCPUs.", "Of these, the runs added for the analysis of the shells (methods run: r²SCAN+rVV10) used 4.8 vCPU-minutes.", "Of these, the runs added for the analysis of the band edges (methods run: r²SCAN+rVV10) used 12 vCPU-minutes.", "A calculation may also rest on runs that weren't added for it."]}}